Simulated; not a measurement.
{"material": "amorphous SiO₂/largely crystalline HfO₂ with an oxide layer of 50% Ba and 50% Sc", "family": "dipole layers between amorphous silica and largely crystalline hafnia", "design": {"dopant": "Sc", "codopant": "Ba", "share": 50}, "added_cations_1e14_per_cm2": {"Ba": 3.63, "Sc": 3.63}, "method": "Learned potentials made this structure. NEP89 quenched the two films, and PET-MAD relaxed them, and then, with every mass set to 25 u, melted the middle of the stack at 5000 K, held it at 3200 K for 4.5 ps, cooled it to 1400 K in 9 ps and then to 100 K, and relaxed it. r²SCAN at 500 eV (PAW, Γ point, dipole correction) then relaxed it for up to 12 steps, towards 0.12 eV/Å. Atoms tagged 0 stayed where the potentials put them, and those tagged 2 moved as one body. The undoped stacks' and crystalline oxides' values were calculated beforehand in the DFT code, with the same PAW files. A threshold shift is the vacuum step of a blank, which is the same stack with a layer of HfO₂, less this stack's.", "check_against_measurements": "This method missed its check: for six elements, differences between mean shifts were 0.32 V off, where 0.25 was allowed and predicting no change gives 0.44. That supports a large change's direction, and not its size. The other quantities are unchecked. No measured shift was compared for Ba. Measured with Sc alone, in other stacks: −0.05 V for a whole film of its oxide, with fixed charge taken out (Adachi et al., ECS Transactions 11(4), 157, 2007).", "limits": "There is no silicon channel, gate metal or fixed charge, and the layer was put at the interface by hand. The potentials have no explicit long-range electrostatics. PET-MAD's energies favour large dipoles more than r²SCAN's do, so it probably exaggerates differences between layers. The slab's free faces can set its gap. The melt's height is fixed by an assumed volume for each oxide, which the added thickness mostly repeats.", "note": "This is one small glass. Its step scatters from glass to glass by 0.6 to 1.2 V, depending on the layer, so only the mean of many is a prediction. A state's shares are as the DFT code divides it among the atoms, and another division would give other shares.", "zero_of_the_shifts": "The blank only adds HfO₂ to HfO₂, which should shift nothing, yet its vacuum step lies 0.26 ± 0.05 V from that of the stack with no layer, for an unknown cause. So the zero of these shifts is unsure by about that much, and those from the blank were mostly more negative than the measured ones.", "threshold_shift_of_all_cells_V": {"mean": -0.88, "standard_error": 0.081, "cells": 128, "mean_from_the_stack_with_no_layer": -0.615}, "r2SCAN": {"vacuum_step_hafnia_less_silica_eV": -0.172, "slab_gap_eV": 4.042, "highest_filled_state_shares": {"O": 0.95, "Si": 0.03, "Hf": 0.0, "Ba": 0.01, "Sc": 0.01}, "lowest_empty_state_shares": {"O": 0.67, "Si": 0.31, "Hf": 0.01, "Ba": 0.01, "Sc": 0.01}, "threshold_shift_V": -1.65, "largest_force_left_eV_per_angstrom": 0.106, "dopants": {"Ba": {"effective_coordination_number": 6.12, "oxygen_bond_angstrom": 2.77, "share_of_its_oxygens_on_Si": 0.35, "share_of_its_oxygens_on_Hf": 0.62}, "Sc": {"effective_coordination_number": 5.07, "oxygen_bond_angstrom": 2.096, "share_of_its_oxygens_on_Si": 0.25, "share_of_its_oxygens_on_Hf": 0.62}}, "Si_O_Si_bridges": 45, "oxygens_on_one_Si": 6, "O_O_bonds": 0}, "structure_from_the_learned_potentials": {"cell_angstrom": [10.5, 10.5, 29.0], "elements": "O O Si O O O O O O Si Si Si Si O O Si O Si O O O Si Si O O Si O O Si O O O O Si O Si Si O O Si O O O O O O O O Si O O O Si O O O O Si Si Si Si O Si Si O O O O O Si O O Hf O O Hf O Hf Hf O O O Hf Hf O O Hf O Hf O Hf O O O Hf O Hf O O O O O Hf O O O O O O O O O O O O O O O O Hf O O Hf Hf O O O Hf O O Hf Hf O O O Hf O O Hf Hf O Hf Hf Hf O Ba O Sc Sc Ba O O O Sc Sc O Ba O O O O Ba", "tags": "110010010100100011101110111010101001111001101001011001010110000100111010212121212121211122222212111112212222111211112111111211222211222212212122111111111111111111", "positions_angstrom": [[3.05, 2.866, 12.431], [4.52, 8.505, 9.861], [0.344, 5.976, 6.133], [9.718, 9.804, 5.322], [1.222, 2.577, 14.295], [4.152, 6.838, 7.82], [7.251, 0.693, 5.206], [10.094, 6.675, 11.522], [0.529, 8.757, 7.44], [6.032, 0.914, 10.653], [0.458, 9.596, 8.812], [3.5, 6.407, 6.393], [7.191, 7.524, 12.439], [6.832, 5.11, 6.683], [0.654, 3.058, 7.865], [5.507, 4.121, 6.552], [6.861, 10.451, 9.658], [9.774, 8.245, 11.269], [8.47, 3.997, 11.124], [6.113, 8.684, 7.826], [1.54, 2.389, 10.268], [4.847, 3.505, 9.616], [7.424, 5.035, 10.5], [4.323, 5.068, 5.936], [8.263, 8.574, 11.789], [1.782, 9.696, 11.612], [4.963, 1.941, 10.013], [5.189, 3.599, 8.06], [0.422, 2.076, 9.161], [5.562, 2.706, 5.68], [6.249, 0.959, 15.474], [8.28, 10.356, 7.409], [7.161, 1.778, 11.417], [6.818, 10.139, 8.092], [4.544, 0.043, 5.29], [2.36, 1.766, 13.5], [2.264, 3.545, 11.147], [5.138, 10.473, 11.605], [9.818, 8.839, 9.731], [5.759, 1.071, 5.843], [3.595, 9.379, 7.44], [5.663, 8.064, 12.293], [5.975, 4.299, 10.465], [9.48, 6.137, 7.063], [3.445, 4.114, 10.164], [8.721, 3.647, 7.413], [3.735, 7.748, 5.431], [1.694, 9.618, 9.983], [0.486, 8.895, 5.806], [9.479, 1.992, 9.917], [1.165, 4.596, 11.646], [1.92, 6.02, 6.611], [4.563, 8.34, 8.244], [9.386, 2.022, 12.651], [1.916, 9.595, 5.361], [7.866, 5.602, 9.065], [0.292, 7.362, 5.237], [4.619, 8.936, 11.429], [8.688, 2.395, 11.284], [8.717, 0.44, 5.938], [3.476, 9.358, 5.812], [0.119, 4.393, 5.654], [10.071, 3.192, 6.648], [0.419, 5.712, 12.644], [9.642, 1.796, 5.936], [0.574, 0.648, 8.436], [3.117, 8.852, 12.049], [1.886, 0.554, 12.501], [1.477, 6.512, 13.487], [8.234, 5.179, 7.55], [7.183, 6.159, 11.592], [5.866, 0.78, 7.439], [6.667, 5.919, 22.267], [3.432, 3.26, 19.484], [4.918, 7.032, 21.976], [4.892, 4.678, 19.636], [6.665, 4.546, 23.74], [4.889, 1.741, 19.136], [1.419, 3.255, 23.368], [8.379, 5.458, 18.136], [3.168, 4.546, 23.738], [7.641, 7.245, 13.942], [8.418, 8.505, 23.363], [4.961, 6.91, 16.107], [1.42, 9.76, 21.781], [5.151, 10.412, 18.1], [8.303, 4.102, 19.666], [10.291, 0.15, 19.709], [3.166, 5.919, 22.265], [3.167, 9.796, 23.739], [10.168, 0.672, 22.263], [10.168, 4.548, 23.74], [3.168, 2.105, 23.794], [6.668, 7.355, 23.792], [2.832, 7.024, 18.569], [1.419, 4.51, 21.784], [1.255, 3.916, 19.616], [5.208, 5.39, 17.811], [4.66, 8.902, 15.577], [6.522, 0.457, 20.154], [8.31, 0.201, 17.852], [8.416, 4.51, 21.785], [8.418, 3.255, 23.367], [9.974, 2.968, 19.932], [10.168, 2.107, 23.792], [3.167, 7.354, 23.79], [4.918, 1.784, 21.977], [10.168, 7.358, 23.791], [8.197, 2.851, 18.105], [2.463, 10.376, 17.39], [9.284, 1.783, 15.903], [8.416, 9.76, 21.779], [1.121, 2.675, 18.035], [6.765, 8.407, 19.922], [6.988, 7.124, 16.491], [10.126, 5.543, 20.074], [8.417, 7.034, 21.976], [3.387, 0.574, 20.076], [6.708, 5.67, 20.153], [8.3, 9.805, 19.561], [4.684, 2.24, 17.226], [3.062, 8.587, 19.863], [10.153, 6.6, 18.184], [6.667, 0.669, 22.267], [4.894, 7.716, 18.34], [3.237, 5.814, 20.144], [10.167, 9.798, 23.733], [1.419, 8.505, 23.364], [4.917, 9.757, 21.782], [1.419, 1.786, 21.977], [6.928, 6.92, 18.516], [1.766, 10.007, 19.175], [4.919, 4.508, 21.782], [6.668, 2.105, 23.793], [6.668, 9.796, 23.738], [4.918, 8.503, 23.366], [8.77, 8.032, 18.617], [8.417, 1.786, 21.976], [3.167, 0.669, 22.268], [4.429, 0.346, 16.204], [1.417, 7.035, 21.975], [4.981, 9.285, 19.725], [10.167, 5.92, 22.268], [4.919, 3.254, 23.365], [6.233, 3.16, 19.708], [5.645, 3.683, 13.434], [2.997, 6.762, 16.594], [9.836, 1.732, 18.078], [9.74, 2.963, 14.32], [2.765, 3.888, 16.317], [7.793, 3.914, 15.084], [0.385, 9.056, 12.166], [1.072, 8.106, 18.431], [7.419, 2.369, 16.362], [8.452, 5.881, 15.204], [3.461, 1.307, 14.593], [7.824, 9.501, 15.607], [1.43, 5.408, 18.237], [9.826, 4.996, 13.666], [9.961, 6.7, 16.19], [4.847, 5.475, 14.825], [1.704, 8.286, 15.06]]}, "structure_after_r2SCAN": {"cell_angstrom": [10.5, 10.5, 29.0], "elements": "O O Si O O O O O O Si Si Si Si O O Si O Si O O O Si Si O O Si O O Si O O O O Si O Si Si O O Si O O O O O O O O Si O O O Si O O O O Si Si Si Si O Si Si O O O O O Si O O Hf O O Hf O Hf Hf O O O Hf Hf O O Hf O Hf O Hf O O O Hf O Hf O O O O O Hf O O O O O O O O O O O O O O O O Hf O O Hf Hf O O O Hf O O Hf Hf O O O Hf O O Hf Hf O Hf Hf Hf O Ba O Sc Sc Ba O O O Sc Sc O Ba O O O O Ba", "tags": "110010010100100011101110111010101001111001101001011001010110000100111010212121212121211122222212111112212222111211112111111211222211222212212122111111111111111111", "positions_angstrom": [[3.12, 2.963, 12.239], [4.515, 8.513, 9.854], [0.344, 5.976, 6.133], [9.718, 9.804, 5.322], [1.388, 2.658, 14.158], [4.152, 6.838, 7.82], [7.251, 0.693, 5.206], [10.114, 6.766, 11.488], [0.529, 8.757, 7.44], [6.028, 0.922, 10.639], [0.458, 9.596, 8.812], [3.5, 6.407, 6.393], [7.201, 7.567, 12.353], [6.832, 5.11, 6.683], [0.654, 3.058, 7.865], [5.507, 4.121, 6.552], [6.853, 10.452, 9.652], [9.769, 8.323, 11.26], [8.393, 4.022, 11.183], [6.113, 8.684, 7.826], [1.485, 2.403, 10.26], [4.825, 3.516, 9.601], [7.379, 5.047, 10.482], [4.323, 5.068, 5.936], [8.268, 8.682, 11.787], [1.804, 9.741, 11.564], [4.967, 1.954, 9.994], [5.189, 3.599, 8.06], [0.391, 2.08, 9.145], [5.562, 2.706, 5.68], [6.541, 0.843, 15.027], [8.28, 10.356, 7.409], [7.17, 1.771, 11.399], [6.818, 10.139, 8.092], [4.544, 0.043, 5.29], [2.496, 1.87, 13.325], [2.249, 3.622, 11.019], [5.11, 10.499, 11.579], [9.795, 8.893, 9.716], [5.759, 1.071, 5.843], [3.595, 9.379, 7.44], [5.671, 8.116, 12.294], [5.93, 4.316, 10.467], [9.48, 6.137, 7.063], [3.382, 4.137, 9.966], [8.721, 3.647, 7.413], [3.735, 7.748, 5.431], [1.71, 9.592, 9.943], [0.486, 8.895, 5.806], [9.411, 2.056, 9.825], [1.164, 4.685, 11.5], [1.92, 6.02, 6.611], [4.563, 8.34, 8.244], [9.479, 2.01, 12.532], [1.916, 9.595, 5.361], [7.871, 5.563, 9.049], [0.292, 7.362, 5.237], [4.615, 8.954, 11.422], [8.683, 2.417, 11.239], [8.717, 0.44, 5.938], [3.476, 9.358, 5.812], [0.119, 4.393, 5.654], [10.071, 3.192, 6.648], [0.507, 5.804, 12.559], [9.642, 1.796, 5.936], [0.574, 0.648, 8.436], [3.11, 8.872, 12.026], [1.969, 0.611, 12.416], [1.634, 6.599, 13.305], [8.234, 5.179, 7.55], [7.159, 6.318, 11.369], [5.866, 0.78, 7.439], [6.845, 6.172, 21.83], [3.701, 3.452, 18.954], [5.096, 7.286, 21.54], [5.112, 4.894, 19.203], [6.844, 4.799, 23.303], [5.16, 1.943, 18.686], [1.597, 3.508, 22.931], [8.551, 5.734, 17.612], [3.347, 4.8, 23.301], [7.729, 7.157, 13.782], [8.596, 8.759, 22.926], [5.134, 7.003, 15.665], [1.598, 10.014, 21.344], [5.313, 10.565, 17.69], [8.541, 4.387, 19.222], [10.452, 0.377, 19.21], [3.345, 6.172, 21.828], [3.345, 10.049, 23.302], [10.346, 0.926, 21.826], [10.346, 4.802, 23.303], [3.346, 2.358, 23.357], [6.846, 7.608, 23.355], [3.007, 7.223, 18.164], [1.597, 4.763, 21.347], [1.502, 4.171, 19.202], [5.384, 5.585, 17.376], [4.684, 8.986, 15.14], [6.666, 0.718, 19.732], [8.255, 0.528, 17.481], [8.594, 4.764, 21.348], [8.596, 3.508, 22.93], [10.231, 3.265, 19.555], [10.346, 2.36, 23.355], [3.345, 7.608, 23.353], [5.096, 2.037, 21.54], [10.346, 7.611, 23.354], [8.525, 3.15, 17.688], [2.666, 10.56, 16.97], [9.553, 1.744, 15.662], [8.594, 10.013, 21.342], [1.394, 2.87, 17.679], [6.937, 8.671, 19.535], [7.096, 7.4, 16.147], [10.239, 5.856, 19.637], [8.595, 7.288, 21.539], [3.589, 0.786, 19.629], [6.914, 5.909, 19.715], [8.436, 10.069, 19.141], [5.273, 2.411, 16.744], [3.197, 8.784, 19.464], [10.321, 6.892, 17.77], [6.845, 0.923, 21.83], [5.047, 7.881, 18.02], [3.368, 5.956, 19.698], [10.345, 10.052, 23.296], [1.597, 8.759, 22.927], [5.095, 10.01, 21.346], [1.597, 2.04, 21.54], [7.088, 7.203, 18.131], [1.96, 10.233, 18.741], [5.097, 4.761, 21.345], [6.847, 2.358, 23.356], [6.846, 10.05, 23.302], [5.096, 8.756, 22.929], [8.93, 8.346, 18.144], [8.596, 2.039, 21.539], [3.345, 0.923, 21.831], [4.728, 0.374, 15.766], [1.595, 7.288, 21.538], [5.11, 9.489, 19.336], [10.345, 6.174, 21.831], [5.097, 3.507, 22.928], [6.47, 3.398, 19.256], [5.82, 3.435, 13.426], [3.192, 6.89, 16.208], [10.107, 1.969, 17.722], [9.873, 3.022, 14.174], [3.028, 4.071, 15.969], [7.976, 3.853, 14.916], [0.382, 9.167, 12.136], [1.259, 8.351, 17.957], [7.556, 2.247, 16.198], [8.54, 5.894, 15.139], [3.728, 1.495, 14.304], [8.388, 9.565, 15.241], [1.556, 5.634, 17.801], [9.972, 5.067, 13.604], [10.071, 7.047, 15.793], [5.044, 5.512, 14.472], [1.86, 8.489, 14.809]]}, "run_times": ["melt and quench of 2 cells with the learned potential PET-MAD, 64 runs (162 atoms): 1,989 to 7,762 s each on 4 vCPUs (AMD EPYC, Intel Xeon).", "r²SCAN relaxation, 128 runs (162 atoms): 109 to 644 s each on 16 vCPUs (AMD EPYC, Intel Xeon).", "HSE06 single point, 4 runs (162 atoms): 524 to 730 s each on 16 vCPUs (AMD EPYC)."]}